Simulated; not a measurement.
{"formula": "BaNiIn2", "space_group": "Cmcm", "property": "relaxed structure and formation energy", "method": {"name": "r²SCAN", "program": "dft", "known_error": "On alloys and other crystals with few anions or none in our tests, it missed measured formation enthalpies by 0.05 eV per atom and volumes by 1.5% on average. Its competing phases and elements may have used any of our builds. Put on one zero, their energies agreed within 0.13 meV per atom in nine of ten, but about one magnetic run in fifty ended in another state."}, "notes": ["A learned potential took the relaxation's first steps, and DFT finished it. No distortion of lower symmetry was looked for, except any that an order of spins or orbitals brings, so the crystal may be unstable against one.", "The hull is built from a list of measured and predicted phases of these elements, in the same method. Most of those were relaxed by a learned potential and then loosely by DFT, which in a few left the potential's cell as it was.", "In our tests the cohesive energies of 22 transition metals missed by 0.4 eV per atom on average, and a compound carries its elements' errors in proportion.", "The states at the Fermi level are averaged over about 0.1 eV.", "The formation energy is relative to bcc Ba, ferromagnetic fcc Ni and tetragonal In.", "Our list of phases has no other structure of this formula, so none was compared."], "structure": {"cell": {"a": 4.423, "b": 12.078, "c": 7.761}, "sites": [["Ba", "4c", 0, 0.0417, 0.25], ["Ni", "4c", 0, 0.7741, 0.25], ["In", "8f", 0, 0.3252, 0.0579]], "relaxed_in": "r²SCAN", "before_relaxation": {"source": "a calculated one from the Alexandria database", "space_group": "Cmcm", "cell": {"a": 4.46, "b": 12.135, "c": 7.864}, "sites": [["Ba", "4c", 0, 0.0441, 0.25], ["Ni", "4c", 0, 0.7745, 0.25], ["In", "8f", 0, 0.3279, 0.0575]]}}, "values": {"formation_energy_eV_per_atom": -0.398, "energy_above_hull_meV_per_atom": 93, "cohesive_energy_eV_per_atom": 3.27, "band_gap_eV": 0.0, "states_at_fermi_level_per_eV_per_atom": 0.53, "unenhanced_sommerfeld_coefficient_mJ_per_K2_per_mol_of_atoms": 1.24, "density_g_per_cm3": 6.82, "volume_Å3_per_atom": 25.91, "magnetic_order": "none", "dimensions_of_bonding": 3, "is_polar": false, "nearest_neighbours_Å": {"Ni–In": 2.67, "Ba–Ni": 3.23}, "neighbours": {"Ba": "3 Ni (1 at 3.23 and 2 at 3.57 Å), 10 In (4 at 3.63, 4 at 3.73 and 2 at 3.74 Å) and 2 Ba at 4.01 Å", "Ni": "6 In (2 at 2.67 and 4 at 2.74 Å) and 3 Ba (1 at 3.23 and 2 at 3.57 Å)", "In": "3 Ni (1 at 2.67 and 2 at 2.74 Å), 3 In (1 at 2.98 and 2 at 3.00 Å) and 5 Ba (2 at 3.63, 2 at 3.73 and 1 at 3.74 Å)"}, "lowest_mixture_of_other_formulas": [{"formula": "BaIn2", "space_group": "Imma", "share_of_atoms": 0.75, "formation_energy_eV_per_atom": -0.655, "structure_is_from": "the Materials Project"}, {"formula": "Ni", "share_of_atoms": 0.25}], "energy_above_that_mixture_meV_per_atom": 93}, "notes_on_the_results": {"notes": ["The relaxed crystal is itself among the listed phases, one built by analogy with a form of BaPdIn₂.", "No lower state came from starting with parallel or opposed spins."]}, "run_times": {"relaxation_and_ground_state": ["The learned potential PET-OMat, first guess at the structure, which DFT may not use (8 atoms): 8 s on 4 vCPUs (Intel Xeon).", "r²SCAN single point, 8 runs (8 atoms): from 14 s (192 k-points, light settings) to 32 s (480 k-points) on 4 vCPUs (Intel Xeon), summing to 3.1 min.", "r²SCAN single point, 4 runs (16 atoms, 96 k-points, spin-polarised, light settings): 10 to 20 s each on 16 vCPUs, summing to 66 s.", "r²SCAN relaxation (8 atoms, 225 k-points, 4 steps): 5 s on 16 vCPUs (AMD EPYC).", "r²SCAN single point with band energies (8 atoms, 240 k-points, bands at 172 k-points): 17 s on 16 vCPUs (Intel Xeon).", "Together these used 36 vCPU-minutes."]}}